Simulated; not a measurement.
{"series": "O K edges: perfect cells of amorphous In–Ga–Zn oxide (In:Ga:Zn = 2:1:2)", "what_changes": "the cell, or the atom", "about": "These values are gathered from the members' own records, and the series may have further members that aren't given here. A pair of members is compared in the methods that have both. The methods disagree on it if two put it in opposite orders, each by more than any stated margin, and it's otherwise too close to tell if one is within that margin. Signs are counted likewise. A percentage is null where the mean size is within the margin. Agreement between methods doesn't show that they're right.", "quantities": [{"quantity": "the edge of an O drawn at random, in eV", "methods_and_checks": ["Plane-wave PAW DFT in VASP 6.6.1, with the potentials In_d, Ga_d_GW, Zn, O and H, at 450 eV, in a periodic amorphous cell of about 72 metal atoms, made self-consistent at the one k-point (¼, ¼, ¼). Each run begins with a rough one in PBEsol, which in a charged cell gives a BRMIX warning, as it starts from neutral atoms. Every run is a single point at a structure that r²SCAN relaxed in our DFT code, in a cell that a learned potential had quenched. The O K edge is the absorption of X-rays by one O's 1s electron, in the dipole approximation, as the mean of three polarisations. The cell is made self-consistent, without spin, with a whole 1s electron or half of one taken from that O and from the cell, in the meta-GGA r²SCAN or LAK. With that density held, the empty levels are found at four special k-points. A line's energy is its level, plus the cost in total energy of the whole hole in the same functional, plus one constant for each method, which puts crystalline ZnO's highest peak at 537.6 eV, the median of seven published spectra, which span 1.1 eV. Lines are Gaussians, 1 eV wide at half height, and there are no vibrations or excitations of a second electron. Everything is for 528 to 548 eV. The edge is where the cross-section first reaches 0.25 Mb, the mean energy is weighted by it, and a peak is a maximum that stands out by 3% of the highest. An initial-state shift is the depth of r²SCAN's 1s level with no hole, less the mean in the perfect cell. The O were drawn at random. In, Ga and Zn count as bonded to O within 2.65, 2.35 and 2.5 Å, and to H within 2.45, 2.2 and 2.25, and H to O within 1.3. At three sites in r²SCAN with a whole hole, a 3×3×3 mesh in place of the four k-points changed the cross-section by 1% on average, and moved the edge and peaks by at most 0.1 eV, though a faint peak can come or go. No larger cell was tried, and no second code has repeated a spectrum. Six measured peaks of crystalline β-Ga₂O₃, In₂O₃ and Mg(OH)₂ were compared with our nearest ones. On the scale that we had fixed beforehand, from the highest peaks of ZnO and MgO, r²SCAN's with a whole hole were 1.0 eV off on average, or 30% of the peaks' spacing, which misses our bar of 15%. That matched different peaks of MgO, so after seeing the spectra we set the scale here on ZnO alone. On it the miss is 0.5 eV (15%) with a whole hole in either functional, which is no fresh test. Half a hole does as well on the oxides, but gives no separate first peak in the hydroxide. The heights weren't checked, and we found no measured spectrum of a film like these or of a defect."], "members": [{"member": "cell 1, O 108 (Ga2Zn)", "r²SCAN, whole hole": 532.57, "r²SCAN, half a hole": 532.69, "LAK, whole hole": 532.54}, {"member": "cell 1, O 115 (InGaZn)", "r²SCAN, whole hole": 531.76, "r²SCAN, half a hole": 531.66, "LAK, whole hole": 531.71}, {"member": "cell 1, O 127 (In3Zn)", "r²SCAN, whole hole": 530.99, "r²SCAN, half a hole": 530.82, "LAK, whole hole": 530.9}, {"member": "cell 1, O 129 (Ga2Zn)", "r²SCAN, whole hole": 532.82, "r²SCAN, half a hole": 532.94, "LAK, whole hole": 532.76}, {"member": "cell 1, O 133 (InGaZn)", "r²SCAN, whole hole": 531.97, "r²SCAN, half a hole": 531.87, "LAK, whole hole": 531.91}, {"member": "cell 1, O 143 (InGa2)", "r²SCAN, whole hole": 532.21, "r²SCAN, half a hole": 532.04, "LAK, whole hole": 532.21}, {"member": "cell 1, O 155 (In2Zn2)", "r²SCAN, whole hole": 532.15, "r²SCAN, half a hole": 531.95, "LAK, whole hole": 532.13}, {"member": "cell 1, O 79 (In2Ga2)", "r²SCAN, whole hole": 531.96, "r²SCAN, half a hole": 531.78, "LAK, whole hole": 531.92}, {"member": "cell 2, O 136 (In3)", "r²SCAN, whole hole": 531.23, "r²SCAN, half a hole": 531.13, "LAK, whole hole": 531.18}, {"member": "cell 2, O 139 (In4)", "r²SCAN, whole hole": 531.57, "r²SCAN, half a hole": 531.37, "LAK, whole hole": 531.53}, {"member": "cell 2, O 143 (In2Zn2)", "r²SCAN, whole hole": 531.59, "r²SCAN, half a hole": 531.43, "LAK, whole hole": 531.46}, {"member": "cell 2, O 146 (In3Zn)", "r²SCAN, whole hole": 532.02, "r²SCAN, half a hole": 531.9, "LAK, whole hole": 531.95}, {"member": "cell 2, O 160 (In2Zn2)", "r²SCAN, whole hole": 531.83, "r²SCAN, half a hole": 531.65, "LAK, whole hole": 531.78}, {"member": "cell 2, O 79 (InGaZn)", "r²SCAN, whole hole": 532.39, "r²SCAN, half a hole": 532.35, "LAK, whole hole": 532.3}, {"member": "cell 2, O 81 (GaZn2)", "r²SCAN, whole hole": 532.15, "r²SCAN, half a hole": 531.99, "LAK, whole hole": 532.04}, {"member": "cell 2, O 82 (InGaZn2)", "r²SCAN, whole hole": 531.27, "r²SCAN, half a hole": 531.11, "LAK, whole hole": 531.24}, {"member": "cell 3, O 100 (GaZn3)", "r²SCAN, whole hole": 532.58, "r²SCAN, half a hole": 532.52, "LAK, whole hole": 532.54}, {"member": "cell 3, O 101 (In3)", "r²SCAN, whole hole": 531.06, "r²SCAN, half a hole": 530.86, "LAK, whole hole": 531.03}, {"member": "cell 3, O 106 (Ga2Zn)", "r²SCAN, whole hole": 532.25, "r²SCAN, half a hole": 532.14, "LAK, whole hole": 532.2}, {"member": "cell 3, O 122 (GaZn3)", "r²SCAN, whole hole": 532.5, "r²SCAN, half a hole": 532.38, "LAK, whole hole": 532.45}, {"member": "cell 3, O 142 (GaZn3)", "r²SCAN, whole hole": 533.01, "r²SCAN, half a hole": 533.02, "LAK, whole hole": 532.96}, {"member": "cell 3, O 150 (In3Ga)", "r²SCAN, whole hole": 531.48, "r²SCAN, half a hole": 531.29, "LAK, whole hole": 531.39}, {"member": "cell 3, O 73 (InGaZn)", "r²SCAN, whole hole": 531.93, "r²SCAN, half a hole": 531.78, "LAK, whole hole": 531.91}, {"member": "cell 3, O 90 (Ga2Zn)", "r²SCAN, whole hole": 532.66, "r²SCAN, half a hole": 532.83, "LAK, whole hole": 532.63}, {"member": "cell 4, O 100 (In3Zn)", "r²SCAN, whole hole": 531.66, "r²SCAN, half a hole": 531.5, "LAK, whole hole": 531.59}, {"member": "cell 4, O 111 (In2Zn2)", "r²SCAN, whole hole": 531.76, "r²SCAN, half a hole": 531.58, "LAK, whole hole": 531.68}, {"member": "cell 4, O 150 (Zn3)", "r²SCAN, whole hole": 531.71, "r²SCAN, half a hole": 531.54, "LAK, whole hole": 531.62}, {"member": "cell 4, O 157 (InGa2)", "r²SCAN, whole hole": 532.49, "r²SCAN, half a hole": 532.61, "LAK, whole hole": 532.44}, {"member": "cell 4, O 92 (In2GaZn)", "r²SCAN, whole hole": 531.96, "r²SCAN, half a hole": 531.86, "LAK, whole hole": 531.94}, {"member": "cell 4, O 97 (In2GaZn)", "r²SCAN, whole hole": 531.48, "r²SCAN, half a hole": 531.24, "LAK, whole hole": 531.42}, {"member": "cell 4, O 98 (In3Zn)", "r²SCAN, whole hole": 531.59, "r²SCAN, half a hole": 531.36, "LAK, whole hole": 531.56}, {"member": "cell 4, O 99 (In2Zn2)", "r²SCAN, whole hole": 532.12, "r²SCAN, half a hole": 531.97, "LAK, whole hole": 532.05}, {"member": "cell 5, O 103 (In2GaZn)", "r²SCAN, whole hole": 532.54, "r²SCAN, half a hole": 532.45, "LAK, whole hole": 532.52}, {"member": "cell 5, O 132 (In2Zn2)", "r²SCAN, whole hole": 531.58, "r²SCAN, half a hole": 531.4, "LAK, whole hole": 531.52}, {"member": "cell 5, O 141 (In2Zn2)", "r²SCAN, whole hole": 531.81, "r²SCAN, half a hole": 531.7, "LAK, whole hole": 531.77}, {"member": "cell 5, O 146 (InGaZn)", "r²SCAN, whole hole": 531.75, "r²SCAN, half a hole": 531.62, "LAK, whole hole": 531.7}, {"member": "cell 5, O 155 (InZn3)", "r²SCAN, whole hole": 532.27, "r²SCAN, half a hole": 532.17, "LAK, whole hole": 532.17}, {"member": "cell 5, O 87 (In3Zn)", "r²SCAN, whole hole": 531.37, "r²SCAN, half a hole": 531.23, "LAK, whole hole": 531.27}, {"member": "cell 5, O 93 (In2Ga2)", "r²SCAN, whole hole": 532.33, "r²SCAN, half a hole": 532.36, "LAK, whole hole": 532.3}, {"member": "cell 5, O 94 (Zn4)", "r²SCAN, whole hole": 532.56, "r²SCAN, half a hole": 532.62, "LAK, whole hole": 532.41}, {"member": "cell 6, O 111 (InGaZn)", "r²SCAN, whole hole": 532.2, "r²SCAN, half a hole": 532.3, "LAK, whole hole": 532.09}, {"member": "cell 6, O 117 (In2Zn)", "r²SCAN, whole hole": 531.72, "r²SCAN, half a hole": 531.6, "LAK, whole hole": 531.65}, {"member": "cell 6, O 138 (In3Zn)", "r²SCAN, whole hole": 531.39, "r²SCAN, half a hole": 531.17, "LAK, whole hole": 531.35}, {"member": "cell 6, O 146 (In3Zn)", "r²SCAN, whole hole": 531.61, "r²SCAN, half a hole": 531.41, "LAK, whole hole": 531.54}, {"member": "cell 6, O 76 (In2GaZn)", "r²SCAN, whole hole": 532.07, "r²SCAN, half a hole": 531.97, "LAK, whole hole": 532.05}, {"member": "cell 6, O 83 (Ga2Zn2)", "r²SCAN, whole hole": 532.54, "r²SCAN, half a hole": 532.55, "LAK, whole hole": 532.5}, {"member": "cell 6, O 91 (InGaZn2)", "r²SCAN, whole hole": 532.88, "r²SCAN, half a hole": 532.89, "LAK, whole hole": 532.85}, {"member": "cell 6, O 93 (In2Zn)", "r²SCAN, whole hole": 530.98, "r²SCAN, half a hole": 530.88, "LAK, whole hole": 530.91}, {"member": "cell 7, O 100 (Ga2Zn)", "r²SCAN, whole hole": 532.71, "r²SCAN, half a hole": 532.78, "LAK, whole hole": 532.65}, {"member": "cell 7, O 115 (In2Zn2)", "r²SCAN, whole hole": 531.68, "r²SCAN, half a hole": 531.49, "LAK, whole hole": 531.64}, {"member": "cell 7, O 133 (InGaZn2)", "r²SCAN, whole hole": 532.21, "r²SCAN, half a hole": 532.05, "LAK, whole hole": 532.13}, {"member": "cell 7, O 141 (In2Ga)", "r²SCAN, whole hole": 531.77, "r²SCAN, half a hole": 531.68, "LAK, whole hole": 531.71}, {"member": "cell 7, O 154 (In2GaZn)", "r²SCAN, whole hole": 532.15, "r²SCAN, half a hole": 532.0, "LAK, whole hole": 532.02}, {"member": "cell 7, O 155 (InZn2)", "r²SCAN, whole hole": 530.97, "r²SCAN, half a hole": 530.84, "LAK, whole hole": 530.9}, {"member": "cell 7, O 84 (In2Ga2)", "r²SCAN, whole hole": 532.56, "r²SCAN, half a hole": 532.4, "LAK, whole hole": 532.54}, {"member": "cell 7, O 97 (In3Ga)", "r²SCAN, whole hole": 531.54, "r²SCAN, half a hole": 531.36, "LAK, whole hole": 531.53}], "agreement": {"margin": 0.1, "all methods": {"on_each_member's_sign": {"agree": 56, "disagree": 0}, "on_each_pair's_order": {"agree": 1324, "disagree": 4, "too_close_to_tell": 212}}, "r²SCAN, half a hole against r²SCAN, whole hole": {"on_each_member's_sign": {"agree": 56, "disagree": 0}, "on_each_pair's_order": {"agree": 1340, "disagree": 0, "too_close_to_tell": 200}, "mean_difference": -0.104, "mean_absolute_difference_as_percent_of_the_mean_size": 0.0, "mean_absolute_difference_in_changes_between_members_as_percent_of_their_mean_size": 18.1}, "LAK, whole hole against r²SCAN, whole hole": {"on_each_member's_sign": {"agree": 56, "disagree": 0}, "on_each_pair's_order": {"agree": 1352, "disagree": 0, "too_close_to_tell": 188}, "mean_difference": -0.0575, "mean_absolute_difference_as_percent_of_the_mean_size": 0.0, "mean_absolute_difference_in_changes_between_members_as_percent_of_their_mean_size": 6.0}}}, {"quantity": "the mean energy of an O drawn at random, in eV", "methods_and_checks": ["Plane-wave PAW DFT in VASP 6.6.1, with the potentials In_d, Ga_d_GW, Zn, O and H, at 450 eV, in a periodic amorphous cell of about 72 metal atoms, made self-consistent at the one k-point (¼, ¼, ¼). Each run begins with a rough one in PBEsol, which in a charged cell gives a BRMIX warning, as it starts from neutral atoms. Every run is a single point at a structure that r²SCAN relaxed in our DFT code, in a cell that a learned potential had quenched. The O K edge is the absorption of X-rays by one O's 1s electron, in the dipole approximation, as the mean of three polarisations. The cell is made self-consistent, without spin, with a whole 1s electron or half of one taken from that O and from the cell, in the meta-GGA r²SCAN or LAK. With that density held, the empty levels are found at four special k-points. A line's energy is its level, plus the cost in total energy of the whole hole in the same functional, plus one constant for each method, which puts crystalline ZnO's highest peak at 537.6 eV, the median of seven published spectra, which span 1.1 eV. Lines are Gaussians, 1 eV wide at half height, and there are no vibrations or excitations of a second electron. Everything is for 528 to 548 eV. The edge is where the cross-section first reaches 0.25 Mb, the mean energy is weighted by it, and a peak is a maximum that stands out by 3% of the highest. An initial-state shift is the depth of r²SCAN's 1s level with no hole, less the mean in the perfect cell. The O were drawn at random. In, Ga and Zn count as bonded to O within 2.65, 2.35 and 2.5 Å, and to H within 2.45, 2.2 and 2.25, and H to O within 1.3. At three sites in r²SCAN with a whole hole, a 3×3×3 mesh in place of the four k-points changed the cross-section by 1% on average, and moved the edge and peaks by at most 0.1 eV, though a faint peak can come or go. No larger cell was tried, and no second code has repeated a spectrum. Six measured peaks of crystalline β-Ga₂O₃, In₂O₃ and Mg(OH)₂ were compared with our nearest ones. On the scale that we had fixed beforehand, from the highest peaks of ZnO and MgO, r²SCAN's with a whole hole were 1.0 eV off on average, or 30% of the peaks' spacing, which misses our bar of 15%. That matched different peaks of MgO, so after seeing the spectra we set the scale here on ZnO alone. On it the miss is 0.5 eV (15%) with a whole hole in either functional, which is no fresh test. Half a hole does as well on the oxides, but gives no separate first peak in the hydroxide. The heights weren't checked, and we found no measured spectrum of a film like these or of a defect."], "members": [{"member": "cell 1, O 108 (Ga2Zn)", "r²SCAN, whole hole": 538.54, "r²SCAN, half a hole": 538.98, "LAK, whole hole": 538.49}, {"member": "cell 1, O 115 (InGaZn)", "r²SCAN, whole hole": 538.78, "r²SCAN, half a hole": 538.95, "LAK, whole hole": 538.72}, {"member": "cell 1, O 127 (In3Zn)", "r²SCAN, whole hole": 538.29, "r²SCAN, half a hole": 538.28, "LAK, whole hole": 538.25}, {"member": "cell 1, O 129 (Ga2Zn)", "r²SCAN, whole hole": 538.91, "r²SCAN, half a hole": 539.37, "LAK, whole hole": 538.86}, {"member": "cell 1, O 133 (InGaZn)", "r²SCAN, whole hole": 538.26, "r²SCAN, half a hole": 538.6, "LAK, whole hole": 538.21}, {"member": "cell 1, O 143 (InGa2)", "r²SCAN, whole hole": 538.93, "r²SCAN, half a hole": 539.24, "LAK, whole hole": 538.95}, {"member": "cell 1, O 155 (In2Zn2)", "r²SCAN, whole hole": 538.09, "r²SCAN, half a hole": 538.35, "LAK, whole hole": 538.04}, {"member": "cell 1, O 79 (In2Ga2)", "r²SCAN, whole hole": 538.36, "r²SCAN, half a hole": 538.58, "LAK, whole hole": 538.37}, {"member": "cell 2, O 136 (In3)", "r²SCAN, whole hole": 538.24, "r²SCAN, half a hole": 538.38, "LAK, whole hole": 538.23}, {"member": "cell 2, O 139 (In4)", "r²SCAN, whole hole": 538.02, "r²SCAN, half a hole": 538.11, "LAK, whole hole": 537.99}, {"member": "cell 2, O 143 (In2Zn2)", "r²SCAN, whole hole": 538.36, "r²SCAN, half a hole": 538.55, "LAK, whole hole": 538.31}, {"member": "cell 2, O 146 (In3Zn)", "r²SCAN, whole hole": 538.45, "r²SCAN, half a hole": 538.67, "LAK, whole hole": 538.44}, {"member": "cell 2, O 160 (In2Zn2)", "r²SCAN, whole hole": 538.37, "r²SCAN, half a hole": 538.59, "LAK, whole hole": 538.34}, {"member": "cell 2, O 79 (InGaZn)", "r²SCAN, whole hole": 538.7, "r²SCAN, half a hole": 538.99, "LAK, whole hole": 538.63}, {"member": "cell 2, O 81 (GaZn2)", "r²SCAN, whole hole": 538.74, "r²SCAN, half a hole": 539.05, "LAK, whole hole": 538.67}, {"member": "cell 2, O 82 (InGaZn2)", "r²SCAN, whole hole": 538.58, "r²SCAN, half a hole": 538.77, "LAK, whole hole": 538.56}, {"member": "cell 3, O 100 (GaZn3)", "r²SCAN, whole hole": 538.55, "r²SCAN, half a hole": 538.87, "LAK, whole hole": 538.5}, {"member": "cell 3, O 101 (In3)", "r²SCAN, whole hole": 538.09, "r²SCAN, half a hole": 538.16, "LAK, whole hole": 538.07}, {"member": "cell 3, O 106 (Ga2Zn)", "r²SCAN, whole hole": 538.82, "r²SCAN, half a hole": 539.14, "LAK, whole hole": 538.82}, {"member": "cell 3, O 122 (GaZn3)", "r²SCAN, whole hole": 538.71, "r²SCAN, half a hole": 539.0, "LAK, whole hole": 538.69}, {"member": "cell 3, O 142 (GaZn3)", "r²SCAN, whole hole": 538.63, "r²SCAN, half a hole": 539.02, "LAK, whole hole": 538.61}, {"member": "cell 3, O 150 (In3Ga)", "r²SCAN, whole hole": 538.18, "r²SCAN, half a hole": 538.38, "LAK, whole hole": 538.17}, {"member": "cell 3, O 73 (InGaZn)", "r²SCAN, whole hole": 538.43, "r²SCAN, half a hole": 538.7, "LAK, whole hole": 538.41}, {"member": "cell 3, O 90 (Ga2Zn)", "r²SCAN, whole hole": 538.9, "r²SCAN, half a hole": 539.25, "LAK, whole hole": 538.85}, {"member": "cell 4, O 100 (In3Zn)", "r²SCAN, whole hole": 538.37, "r²SCAN, half a hole": 538.52, "LAK, whole hole": 538.35}, {"member": "cell 4, O 111 (In2Zn2)", "r²SCAN, whole hole": 538.45, "r²SCAN, half a hole": 538.63, "LAK, whole hole": 538.4}, {"member": "cell 4, O 150 (Zn3)", "r²SCAN, whole hole": 537.98, "r²SCAN, half a hole": 538.08, "LAK, whole hole": 537.91}, {"member": "cell 4, O 157 (InGa2)", "r²SCAN, whole hole": 539.05, "r²SCAN, half a hole": 539.42, "LAK, whole hole": 539.03}, {"member": "cell 4, O 92 (In2GaZn)", "r²SCAN, whole hole": 538.68, "r²SCAN, half a hole": 538.89, "LAK, whole hole": 538.66}, {"member": "cell 4, O 97 (In2GaZn)", "r²SCAN, whole hole": 538.25, "r²SCAN, half a hole": 538.42, "LAK, whole hole": 538.25}, {"member": "cell 4, O 98 (In3Zn)", "r²SCAN, whole hole": 538.01, "r²SCAN, half a hole": 538.15, "LAK, whole hole": 537.97}, {"member": "cell 4, O 99 (In2Zn2)", "r²SCAN, whole hole": 538.53, "r²SCAN, half a hole": 538.76, "LAK, whole hole": 538.49}, {"member": "cell 5, O 103 (In2GaZn)", "r²SCAN, whole hole": 538.37, "r²SCAN, half a hole": 538.63, "LAK, whole hole": 538.36}, {"member": "cell 5, O 132 (In2Zn2)", "r²SCAN, whole hole": 538.26, "r²SCAN, half a hole": 538.48, "LAK, whole hole": 538.24}, {"member": "cell 5, O 141 (In2Zn2)", "r²SCAN, whole hole": 538.41, "r²SCAN, half a hole": 538.63, "LAK, whole hole": 538.36}, {"member": "cell 5, O 146 (InGaZn)", "r²SCAN, whole hole": 538.4, "r²SCAN, half a hole": 538.64, "LAK, whole hole": 538.35}, {"member": "cell 5, O 155 (InZn3)", "r²SCAN, whole hole": 539.01, "r²SCAN, half a hole": 539.32, "LAK, whole hole": 538.96}, {"member": "cell 5, O 87 (In3Zn)", "r²SCAN, whole hole": 538.0, "r²SCAN, half a hole": 538.05, "LAK, whole hole": 537.97}, {"member": "cell 5, O 93 (In2Ga2)", "r²SCAN, whole hole": 538.67, "r²SCAN, half a hole": 539.0, "LAK, whole hole": 538.66}, {"member": "cell 5, O 94 (Zn4)", "r²SCAN, whole hole": 538.71, "r²SCAN, half a hole": 538.99, "LAK, whole hole": 538.62}, {"member": "cell 6, O 111 (InGaZn)", "r²SCAN, whole hole": 538.32, "r²SCAN, half a hole": 538.64, "LAK, whole hole": 538.23}, {"member": "cell 6, O 117 (In2Zn)", "r²SCAN, whole hole": 538.24, "r²SCAN, half a hole": 538.46, "LAK, whole hole": 538.22}, {"member": "cell 6, O 138 (In3Zn)", "r²SCAN, whole hole": 538.37, "r²SCAN, half a hole": 538.46, "LAK, whole hole": 538.35}, {"member": "cell 6, O 146 (In3Zn)", "r²SCAN, whole hole": 538.41, "r²SCAN, half a hole": 538.48, "LAK, whole hole": 538.36}, {"member": "cell 6, O 76 (In2GaZn)", "r²SCAN, whole hole": 538.62, "r²SCAN, half a hole": 538.86, "LAK, whole hole": 538.6}, {"member": "cell 6, O 83 (Ga2Zn2)", "r²SCAN, whole hole": 539.13, "r²SCAN, half a hole": 539.51, "LAK, whole hole": 539.12}, {"member": "cell 6, O 91 (InGaZn2)", "r²SCAN, whole hole": 538.52, "r²SCAN, half a hole": 538.91, "LAK, whole hole": 538.49}, {"member": "cell 6, O 93 (In2Zn)", "r²SCAN, whole hole": 538.44, "r²SCAN, half a hole": 538.49, "LAK, whole hole": 538.38}, {"member": "cell 7, O 100 (Ga2Zn)", "r²SCAN, whole hole": 538.63, "r²SCAN, half a hole": 539.09, "LAK, whole hole": 538.58}, {"member": "cell 7, O 115 (In2Zn2)", "r²SCAN, whole hole": 538.55, "r²SCAN, half a hole": 538.73, "LAK, whole hole": 538.51}, {"member": "cell 7, O 133 (InGaZn2)", "r²SCAN, whole hole": 538.7, "r²SCAN, half a hole": 539.08, "LAK, whole hole": 538.66}, {"member": "cell 7, O 141 (In2Ga)", "r²SCAN, whole hole": 538.47, "r²SCAN, half a hole": 538.73, "LAK, whole hole": 538.45}, {"member": "cell 7, O 154 (In2GaZn)", "r²SCAN, whole hole": 538.56, "r²SCAN, half a hole": 538.88, "LAK, whole hole": 538.52}, {"member": "cell 7, O 155 (InZn2)", "r²SCAN, whole hole": 538.63, "r²SCAN, half a hole": 538.76, "LAK, whole hole": 538.6}, {"member": "cell 7, O 84 (In2Ga2)", "r²SCAN, whole hole": 538.32, "r²SCAN, half a hole": 538.61, "LAK, whole hole": 538.31}, {"member": "cell 7, O 97 (In3Ga)", "r²SCAN, whole hole": 538.24, "r²SCAN, half a hole": 538.4, "LAK, whole hole": 538.25}], "agreement": {"margin": 0.1, "all methods": {"on_each_member's_sign": {"agree": 56, "disagree": 0}, "on_each_pair's_order": {"agree": 1119, "disagree": 12, "too_close_to_tell": 409}}, "r²SCAN, half a hole against r²SCAN, whole hole": {"on_each_member's_sign": {"agree": 56, "disagree": 0}, "on_each_pair's_order": {"agree": 1142, "disagree": 7, "too_close_to_tell": 391}, "mean_difference": 0.24, "mean_absolute_difference_as_percent_of_the_mean_size": 0.0, "mean_absolute_difference_in_changes_between_members_as_percent_of_their_mean_size": 40.1}, "LAK, whole hole against r²SCAN, whole hole": {"on_each_member's_sign": {"agree": 56, "disagree": 0}, "on_each_pair's_order": {"agree": 1194, "disagree": 0, "too_close_to_tell": 346}, "mean_difference": -0.0329, "mean_absolute_difference_as_percent_of_the_mean_size": 0.0, "mean_absolute_difference_in_changes_between_members_as_percent_of_their_mean_size": 8.5}}}]}